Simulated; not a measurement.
{"formula": "CrSnS3", "space_group": "P2_1/m", "property": "band gap", "method": {"name": "HSE06, without phonons or spin–orbit coupling", "program": "dft", "known_error": "In our tests on 44 magnetic insulators of 3d metals, HSE06 missed the measured gap, mostly an edge of absorption, by 0.7 eV on average, and was usually too wide."}, "notes": ["Whether the gap is direct is judged in the zone of the magnetic cell, which is twice as large as the crystal's primitive cell and folds its bands.", "HSE06 can open a false gap in a magnetic chalcogenide, pnictide or intermetallic compound of V, Cr, Fe, Co or Ni that is really a metal, or make a real gap far too wide: in one of our tests three times the measured one.", "HSE06 with spin–orbit coupling isn't set up here for magnets.", "Spin–orbit coupling, which is left out, may change this gap.", "The remaining notes are on the crystal's structure and ground state.", "r²SCAN+rVV10 can give a metal moments that are too large, or that the real one lacks, and can choose the wrong order."], "caution": "The crystal's structure or ground state is in some doubt; see the notes after the results.", "values": {"band_gap_eV": 0.15, "gap_type": "indirect", "least_direct_gap_eV": 1.19, "band_gap_with_spin_orbit_eV": null}, "structure": {"cell": {"a": 6.424, "b": 3.635, "c": 8.727, "beta": 91.22}, "sites": [["Cr", "2e", 0.0759, 0.25, 0.1663], ["Sn", "2e", 0.4256, 0.25, 0.794], ["S", "2e", 0.0618, 0.25, 0.6862], ["S", "2e", 0.3759, 0.25, 0.338], ["S", "2e", 0.7718, 0.25, 0.9905]], "relaxed_in": "r²SCAN+rVV10", "starting_structure": "a calculated one from the Alexandria database"}, "ground_state": {"method": "r²SCAN+rVV10", "program": "dft", "energy_above_hull_meV_per_atom": 76, "band_gap_eV": 0.0, "band_gap_with_spin_orbit_eV": 0.0, "magnetic_order": "antiferromagnetic"}, "notes_on_the_results": {"notes": ["The remaining notes are on the crystal's structure and ground state.", "The ground state's bands, in r²SCAN+rVV10, touch or overlap only slightly, and that functional can close a real gap."]}, "run_times": {"this_property": ["HSE06 single point with band energies, 2 runs (20 atoms, 50 k-points, bands at 12 k-points, spin-polarised): 81 to 84 s each on 32 vCPUs (AMD EPYC).", "PBEsol+U single point, 6 runs (20 atoms, 8 k-points, spin-polarised): 8 to 17 s each on 4 vCPUs (AMD EPYC), summing to 79 s.", "PBEsol+U search for the lowest filling of the orbitals (20 atoms, 8 k-points, spin-polarised, light settings): 34 s on 4 vCPUs (AMD EPYC).", "Together these used 96 vCPU-minutes."]}}